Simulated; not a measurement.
{"formula": "AgInCr4Se8", "space_group": "F-43m", "property": "surface energy and band edges", "of": {"face": "(1 1 1)", "terminations": ["half a plane of Cr, with Ag at 0.70 Å beneath it as cut", "half a plane of Cr, with In at 0.86 Å beneath it as cut"]}, "method": {"name": "r²SCAN on a slab, with HSE06 for the band edges that are marked so", "program": "dft", "known_error": "We haven't tested such a face's values against measurement."}, "notes": ["The slab was started in the crystal's magnetic order, and no other was tried at the face.", "The surface stress is rough: in our test on one face of a metal, it went from 0.8 to 1.9 N/m with the mesh and the thickness.", "The moments are sizes, for each element's outermost atoms, however deep those lie. Each is within a sphere whose radius is about 0.4 of its atom's shortest bond, so a change in that bond at the face changes the value by that alone.", "The cut leaves half of one plane on each side, and a face that ends in a whole plane can have very different values.", "The cut breaks 6.0 Cr–Se (2.51 to 2.60 Å), 2.0 Ag–Se (2.59 Å) and 2.0 In–Se (2.60 Å) bonds per nm², for the two new faces together.", "The slab's two sides differ, so its energy and stress are their means, and any pair of numbers is in the order of the terminations.", "The slab's atoms weren't shaken in DFT, so any distortion that orders the orbitals at the face may have been missed. In our tests with a U on six faces whose ions have a choice of orbitals, shaking lowered two surface energies, by 12 and 23%.", "The slab is bare and stoichiometric. A learned potential (PET-OMat) chose its cut and starting positions, from which r²SCAN relaxed it, with its middle held. A reconstruction may have been missed.", "The remaining notes are on the crystal's structure and ground state.", "r²SCAN can choose the wrong magnetic order, or give one to a crystal that really has none."], "caution": "Some of these results are doubtful; see the notes after them.", "values": {"mean_surface_energy_J_per_m2": 0.75, "ionisation_energy_eV": null, "electron_affinity_eV": null, "mean_tensile_surface_stress_averaged_over_directions_N_per_m": -0.1, "outer_atoms_move_out_from_slab_middle_A": [{"Cr": -0.38}, {"Cr": -0.43}], "moment_within_spheres_of_topmost_atoms_μB": [{"Cr": 3.18}, {"Cr": 3.63}], "their_moment_within_spheres_in_the_crystal_μB": [{"Cr": 2.94}, {"Cr": 2.94}]}, "structure": {"cell": {"a": 10.78}, "sites": [["Ag", "4a", 0, 0, 0], ["In", "4c", 0.25, 0.25, 0.25], ["Cr", "16e", 0.6292, 0.6292, 0.6292], ["Se", "16e", 0.389, 0.389, 0.389], ["Se", "16e", 0.8613, 0.8613, 0.8613]], "relaxed_in": "r²SCAN", "starting_structure": "a calculated one from the Materials Project", "slab": {"atoms": 84, "thickness_A": 18.7, "surface_cell": {"a": 7.62, "b": 13.2, "gamma": 90.0}}}, "ground_state": {"method": "r²SCAN", "program": "dft", "energy_above_hull_meV_per_atom": 0, "magnetic_order": "ferromagnetic"}, "notes_on_the_results": {"notes": ["Once relaxed, the slab seems to have an electric field inside, which tilts its levels from one face to the other. So its levels are unreliable, and aren't given as values.", "Relaxing forms new Ag–In bonds of 2.86 Å.", "It moves In atoms by up to 1.8 Å, so the values are of a face that has rearranged, and may no longer end as it was cut.", "The slab has no gap. That may be because its faces have states of their own or charge passes between them, but also because its d or f electrons have filled other orbitals than in the crystal, so all its values are doubtful.", "Another cut of this face, which the learned potential puts about as low or lower, wasn't calculated to the end or failed a check.", "The remaining notes are on the crystal's structure and ground state.", "The gap depends on the magnetic order: on the k-points of the final runs in r²SCAN, an order with opposed spins at +6.9 meV per Cr has a gap about 0.5 eV wider than the given order's.", "Without a U, the gap in r²SCAN of a compound with moments on an open d shell can be several times too narrow."]}, "run_times": {"this_property": ["The learned potential PET-OMat, first guess at the structure, which DFT may not use (14 atoms): 13 s on 4 vCPUs (AMD EPYC).", "The learned potential PET-OMat, screening and relaxations of candidate slabs, 4 runs (at most 96 atoms): from 92 s (1 face) to 2.2 min (7 faces) on 16 vCPUs, summing to 7.4 min.", "r²SCAN single point, 29 runs (spin-polarised): from 39 s (42 atoms, 16 k-points, cell with vacuum) to 40 min (84 atoms, 40 k-points, cell with vacuum) on 16 vCPUs, summing to 3.2 h.", "r²SCAN single point, 8 runs (spin-polarised): from 2.4 min (14 atoms, 176 k-points) to 29 min (14 atoms, 704 k-points) on 4 vCPUs, summing to 59 min.", "r²SCAN single point (56 atoms, 8 k-points, spin-polarised, cell with vacuum): 6 s on one H100 GPU.", "r²SCAN relaxation in a fixed cell (56 atoms, 6 k-points, spin-polarised, cell with vacuum, 5 steps): 7 s on one H100 GPU.", "r²SCAN relaxation in a fixed cell, 10 runs (spin-polarised, cell with vacuum): from 94 s (42 atoms, 9 k-points, 6 steps) to 11 min (70 atoms, 20 k-points, 5 steps) on 16 vCPUs, summing to 49 min.", "r²SCAN single point with band energies, 2 runs (bands at 14 k-points, spin-polarised, cell with vacuum): 15 min (70 atoms, 48 k-points) and 18 min (84 atoms, 8 k-points) on 16 vCPUs (Intel Xeon).", "r²SCAN single point with band energies, 2 runs (14 atoms, bands at 1 k-point, spin-polarised): 29 s (3×3×3 k-mesh) and 42 s (4×4×4 k-mesh) on 4 vCPUs (Intel Xeon).", "HSE06 single point with band energies, 2 runs (14 atoms, 3×3×3 k-mesh, bands at 2 k-points, spin-polarised): 40 to 45 s each on 16 vCPUs (AMD EPYC).", "PBEsol+U single point, 6 runs (14 atoms, 2×2×2 k-mesh, spin-polarised): 5 to 21 s each on 4 vCPUs, summing to 69 s.", "PBEsol+U search for the lowest filling of the orbitals (14 atoms, 2×2×2 k-mesh, spin-polarised, light settings): 5 s on 4 vCPUs (AMD EPYC 9R45).", "HSE06 single point, 4 runs (6 k-points, spin-polarised, cell with vacuum): from 8.5 min to 18 min (both of those: 42 atoms) on 16 vCPUs, summing to 57 min.", "Together these used 95 vCPU-hours and 13 s of an H100.", "These runs were for 9 cuts of its faces together."]}}